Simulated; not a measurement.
{"material": "amorphous Al₀.₆La₀.₄O₁.₅ on Ge", "family": "amorphous insulators on silicon, germanium and other cubic channels", "design": {"channel": "Ge", "host": "Al", "guest": "La", "share": 0.4, "nitrogen": 0}, "what": "one periodic stack of amorphous Al₀.₆La₀.₄O₁.₅ and Ge(001), with two interfaces", "formula": "Al31La21Ge88O94", "method": "A stack is periodic, with two abrupt interfaces on Ge(001), and has no native oxide, interlayer, hydrogen or fixed charge. The insulator has just enough extra anions to take the electrons of the faces' cut bonds. The insulator was melted and quenched between the faces by the learned potential PET-MAD, with every mass set to 25 u, under restraints that keep the channel whole, its back bonds free of anions, the anions apart and the film unpolarised. Then r²SCAN relaxed it for up to about eight steps at one k-point, with the channel's inner planes held, and lined up the two sides by the potentials at their atoms. The insulator's edges are medians over 6 cells of the glass alone, which PET-MAD quenched and r²SCAN relaxed. They are from PBE0 with 1/ε∞ of exact exchange, in one snapshot of PET-MAD's zero-point and 300 K vibrations. The channel's edges are HSE06's at r²SCAN's lattice, with the valence edge raised as spin–orbit coupling raises r²SCAN's. The code is our DFT code, but for the channel's lattice and spin–orbit shift and the glass's ε∞, which are VASP's.", "check_against_measurements": {"summary": "This method failed its check, against internal photoemission from one group on 12 channels and photoemission from seven groups on silicon. Between channels, a change in the insulator's conduction edge over the channel's valence edge was 0.68 eV off (root mean square), where 0.5 was allowed and predicting no change gives 0.70. A change of insulator was 0.69 eV off for electrons, against 0.64, and 0.87 for holes, against 0.92. Without silica, both were about twice as far off as predicting no change. Against internal photoemission, the conduction edges of insulators other than silica lay 0.5 eV too low on silicon, on average, and 0.5 eV too high on germanium. Barriers for holes were 0.7 eV too high on average, and Al₂O₃'s and HfO₂'s on silicon 0.9 to 2.3 eV too high. Nine of the alloy channels weren't compared, SiGe among them. The channel's gap, which the barrier for electrons subtracts, is unchecked, as are the density, the permittivity and the bonds.", "properties": {}}, "caveats": ["The potential feels no long-range field, and it sets where the ions near the interface end up, and so the interface's dipole. Melting eight pairs again in r²SCAN moved their mean barriers by up to 0.7 eV, and the standard errors leave that out.", "A stack has a gap if r²SCAN gives it over 0.3 eV at its one k-point. The others are averaged in, and the mean is unsound if they are the majority.", "By our own rule, a cell is partly crystallised if its cations' strongest Bragg peak is over half a perfect crystal's. Glassy ones have 0.15 to 0.4 of it, and some lie between.", "The hybrid's gaps of these glasses can miss those of real films by about 2 eV either way. Silica's is 9.9 eV against a measured 8.9 (Afanas'ev and Stesmans, 2000)."], "against_photoemission": "This very pair wasn't compared. In the check's Al₂O₃ on Ge, the insulator's conduction edge over the channel's valence edge is 0.58 eV above one group's measured value, and the barrier for holes is 0.48 eV above what follows from that group's gap of the insulator. This design may miss by another amount.", "this_stack": {"electron_barrier_ev": 2.86, "hole_barrier_ev": 2.847, "r2scan_gap_at_one_k_point_ev": 0.536}, "mean_of_all_stacks": {"electron_barrier_ev": 2.874, "hole_barrier_ev": 2.834, "percent_with_a_gap": 90.0}, "partly_crystallised": false, "strongest_bragg_peak_of_the_cations": 0.167, "mean_atom_of_the_channel_faces": {"bonds_to_insulator_anions": 2.0, "bonds_to_insulator_cations": 0.062, "bonds_along_the_face": 0.0, "share_with_under_four_bonds": 0.062}, "largest_force_left_ev_angstrom": 0.525, "quench_ps": 13.8, "structure_from_learned_potential": {"lattice_angstrom": [[11.361, 0.0, 0.0], [0.0, 11.361, 0.0], [0.0, 0.0, 32.08]], "sites_fractional": [["Ge", 0.9919, 0.9851, 0.4474], ["Ge", 0.2626, 0.2718, 0.4398], ["Ge", 0.989, 0.4748, 0.4407], ["Ge", 0.2576, 0.7669, 0.4472], ["Ge", 0.4614, 0.9833, 0.4577], ["Ge", 0.7679, 0.2579, 0.4418], ["Ge", 0.4958, 0.4671, 0.4479], ["Ge", 0.7797, 0.7581, 0.4474], ["Ge", 0.1274, 0.3754, 0.3945], ["Ge", 0.374, 0.1166, 0.4018], ["Ge", 0.1265, 0.8775, 0.3997], ["Ge", 0.3811, 0.6229, 0.4062], ["Ge", 0.6243, 0.3652, 0.3975], ["Ge", 0.8817, 0.12, 0.4003], ["Ge", 0.6221, 0.8788, 0.4108], ["Ge", 0.879, 0.6231, 0.3983], ["Ge", 0.0003, 0.2466, 0.354], ["Ge", 0.249, 0.0013, 0.3548], ["Ge", 0.0026, 0.7497, 0.3549], ["Ge", 0.2554, 0.5074, 0.3556], ["Ge", 0.4963, 0.2424, 0.3548], ["Ge", 0.7454, 0.9973, 0.3585], ["Ge", 0.5033, 0.7526, 0.36], ["Ge", 0.7482, 0.4995, 0.355], ["Ge", 0.125, 0.125, 0.3099], ["Ge", 0.375, 0.375, 0.3099], ["Ge", 0.125, 0.625, 0.3099], ["Ge", 0.375, 0.875, 0.3099], ["Ge", 0.625, 0.125, 0.3099], ["Ge", 0.875, 0.375, 0.3099], ["Ge", 0.625, 0.625, 0.3099], ["Ge", 0.875, 0.875, 0.3099], ["Ge", 0.0, 0.0, 0.2656], ["Ge", 0.25, 0.25, 0.2656], ["Ge", 0.0, 0.5, 0.2656], ["Ge", 0.25, 0.75, 0.2656], ["Ge", 0.5, 0.0, 0.2656], ["Ge", 0.75, 0.25, 0.2656], ["Ge", 0.5, 0.5, 0.2656], ["Ge", 0.75, 0.75, 0.2656], ["Ge", 0.125, 0.375, 0.2213], ["Ge", 0.375, 0.125, 0.2213], ["Ge", 0.125, 0.875, 0.2213], ["Ge", 0.375, 0.625, 0.2213], ["Ge", 0.625, 0.375, 0.2213], ["Ge", 0.875, 0.125, 0.2213], ["Ge", 0.625, 0.875, 0.2213], ["Ge", 0.875, 0.625, 0.2213], ["Ge", 0.0, 0.25, 0.1771], ["Ge", 0.25, 0.0, 0.1771], ["Ge", 0.0, 0.75, 0.1771], ["Ge", 0.25, 0.5, 0.1771], ["Ge", 0.5, 0.25, 0.1771], ["Ge", 0.75, 0.0, 0.1771], ["Ge", 0.5, 0.75, 0.1771], ["Ge", 0.75, 0.5, 0.1771], ["Ge", 0.125, 0.125, 0.1328], ["Ge", 0.375, 0.375, 0.1328], ["Ge", 0.125, 0.625, 0.1328], ["Ge", 0.375, 0.875, 0.1328], ["Ge", 0.625, 0.125, 0.1328], ["Ge", 0.875, 0.375, 0.1328], ["Ge", 0.625, 0.625, 0.1328], ["Ge", 0.875, 0.875, 0.1328], ["Ge", 0.999, 0.0037, 0.0877], ["Ge", 0.2504, 0.2521, 0.0901], ["Ge", 0.9999, 0.5014, 0.087], ["Ge", 0.2515, 0.7508, 0.0881], ["Ge", 0.5004, 0.0028, 0.0878], ["Ge", 0.7442, 0.2551, 0.0897], ["Ge", 0.4977, 0.5111, 0.087], ["Ge", 0.7517, 0.7466, 0.0889], ["Ge", 0.1208, 0.367, 0.0454], ["Ge", 0.3812, 0.1391, 0.0451], ["Ge", 0.1333, 0.8809, 0.045], ["Ge", 0.3761, 0.6386, 0.0401], ["Ge", 0.6274, 0.3842, 0.0459], ["Ge", 0.8633, 0.1301, 0.0462], ["Ge", 0.6292, 0.8742, 0.0469], ["Ge", 0.8755, 0.629, 0.0418], ["Ge", 0.9824, 0.2203, 0.9915], ["Ge", 0.2376, 0.0348, 0.0026], ["Ge", 0.9937, 0.7717, 0.001], ["Ge", 0.247, 0.4964, 0.0026], ["Ge", 0.5123, 0.2597, 0.0003], ["Ge", 0.7679, 0.9775, 0.0021], ["Ge", 0.4835, 0.8035, 0.9979], ["Ge", 0.7489, 0.5022, 0.9975], ["O", 0.4372, 0.1568, 0.8159], ["Al", 0.9707, 0.2871, 0.5975], ["La", 0.4492, 0.5632, 0.9255], ["La", 0.9762, 0.7751, 0.5296], ["O", 0.9845, 0.974, 0.7867], ["O", 0.8057, 0.8358, 0.7456], ["O", 0.8162, 0.5391, 0.8687], ["Al", 0.3488, 0.3093, 0.6027], ["Al", 0.6653, 0.1749, 0.7374], ["O", 0.7851, 0.7311, 0.9226], ["O", 0.6809, 0.9549, 0.54], ["O", 0.4907, 0.5546, 0.6812], ["O", 0.9369, 0.4209, 0.7117], ["O", 0.7246, 0.4023, 0.6559], ["Al", 0.9647, 0.4294, 0.9264], ["La", 0.2968, 0.7735, 0.8485], ["Al", 0.6424, 0.3638, 0.6096], ["O", 0.2457, 0.0249, 0.9463], ["O", 0.942, 0.3205, 0.8888], ["Al", 0.3205, 0.7755, 0.5348], ["La", 0.1176, 0.5063, 0.658], ["O", 0.0394, 0.5121, 0.4905], ["Al", 0.4141, 0.266, 0.9068], ["O", 0.1418, 0.2626, 0.6747], ["O", 0.3073, 0.2084, 0.7427], ["O", 0.7254, 0.1511, 0.8893], ["La", 0.9458, 0.7081, 0.8715], ["O", 0.3686, 0.8579, 0.4748], ["Al", 0.9824, 0.3883, 0.7626], ["Al", 0.4258, 0.2587, 0.7726], ["O", 0.7794, 0.2204, 0.7036], ["La", 0.8121, 0.607, 0.6247], ["La", 0.3465, 0.9286, 0.6269], ["Al", 0.2382, 0.4927, 0.7757], ["O", 0.6053, 0.8818, 0.8751], ["La", 0.8085, 0.0911, 0.5548], ["Al", 0.8628, 0.3396, 0.6714], ["O", 0.0984, 0.1133, 0.994], ["O", 0.1838, 0.0873, 0.8216], ["O", 0.1554, 0.0123, 0.6558], ["O", 0.6953, 0.9671, 0.9501], ["O", 0.1801, 0.2441, 0.4846], ["O", 0.7485, 0.6474, 0.6917], ["O", 0.5413, 0.9633, 0.6134], ["Al", 0.8655, 0.735, 0.7828], ["O", 0.0725, 0.2572, 0.76], ["O", 0.8309, 0.483, 0.9486], ["Al", 0.733, 0.581, 0.9152], ["O", 0.1933, 0.7395, 0.4965], ["O", 0.4652, 0.789, 0.558], ["O", 0.3384, 0.287, 0.548], ["La", 0.2189, 0.4534, 0.5287], ["O", 0.8653, 0.3792, 0.4563], ["La", 0.0881, 0.2707, 0.8374], ["Al", 0.1894, 0.2923, 0.7244], ["O", 0.604, 0.6173, 0.8882], ["Al", 0.3195, 0.1021, 0.8463], ["O", 0.9475, 0.9031, 0.5814], ["La", 0.613, 0.0361, 0.8285], ["La", 0.1742, 0.0106, 0.7326], ["O", 0.3183, 0.6174, 0.5485], ["O", 0.5757, 0.6798, 0.7501], ["Al", 0.4743, 0.4659, 0.8316], ["O", 0.4893, 0.1195, 0.916], ["O", 0.6356, 0.553, 0.9649], ["O", 0.6654, 0.235, 0.5795], ["Al", 0.1333, 0.7527, 0.7658], ["O", 0.7886, 0.6017, 0.782], ["O", 0.1028, 0.4515, 0.7983], ["O", 0.0261, 0.354, 0.9696], ["O", 0.5725, 0.2891, 0.7564], ["O", 0.3712, 0.4071, 0.7932], ["O", 0.2508, 0.4333, 0.607], ["La", 0.6145, 0.7121, 0.8226], ["O", 0.2519, 0.8984, 0.5611], ["O", 0.0954, 0.197, 0.5898], ["O", 0.8971, 0.2047, 0.638], ["O", 0.936, 0.0259, 0.7077], ["O", 0.1388, 0.6124, 0.9933], ["O", 0.5747, 0.4489, 0.4947], ["Al", 0.5917, 0.8674, 0.5706], ["O", 0.0113, 0.7067, 0.7939], ["O", 0.6694, 0.7791, 0.6103], ["O", 0.9057, 0.1446, 0.9489], ["O", 0.6193, 0.4784, 0.8132], ["Al", 0.1693, 0.1583, 0.6367], ["O", 0.7479, 0.0793, 0.7725], ["O", 0.5395, 0.761, 0.9491], ["O", 0.7171, 0.2006, 0.4893], ["La", 0.8074, 0.4774, 0.524], ["O", 0.4221, 0.9366, 0.9774], ["La", 0.9942, 0.8695, 0.65], ["O", 0.4332, 0.0771, 0.5005], ["O", 0.2852, 0.216, 0.8824], ["Al", 0.3885, 0.9973, 0.9264], ["O", 0.4331, 0.324, 0.9582], ["Al", 0.8641, 0.9869, 0.7549], ["Al", 0.6609, 0.8244, 0.9213], ["Al", 0.141, 0.6455, 0.9399], ["Al", 0.6415, 0.1095, 0.9324], ["O", 0.1221, 0.8152, 0.7168], ["Al", 0.8757, 0.1828, 0.8956], ["La", 0.0441, 0.985, 0.9291], ["O", 0.9142, 0.6109, 0.5622], ["O", 0.3649, 0.3798, 0.4638], ["La", 0.459, 0.5959, 0.6045], ["O", 0.8961, 0.2996, 0.5517], ["O", 0.9561, 0.4143, 0.6293], ["O", 0.0928, 0.8696, 0.8694], ["O", 0.3576, 0.9676, 0.8732], ["O", 0.271, 0.6836, 0.9148], ["O", 0.6358, 0.1822, 0.9802], ["O", 0.316, 0.1635, 0.6194], ["Al", 0.651, 0.9024, 0.645], ["O", 0.6727, 0.4971, 0.5821], ["O", 0.2502, 0.6483, 0.7739], ["La", 0.6401, 0.4882, 0.7225], ["O", 0.5944, 0.8563, 0.6945], ["La", 0.533, 0.2521, 0.5242], ["O", 0.4874, 0.3704, 0.6122], ["O", 0.0397, 0.0165, 0.4981], ["O", 0.1943, 0.8724, 0.7951], ["O", 0.7787, 0.985, 0.6486], ["O", 0.4166, 0.6093, 0.8428], ["O", 0.5297, 0.9028, 0.7832], ["La", 0.388, 0.7002, 0.7118], ["Al", 0.842, 0.1034, 0.674], ["O", 0.9006, 0.9009, 0.9879], ["O", 0.7858, 0.6813, 0.4943], ["O", 0.8086, 0.7952, 0.8296], ["O", 0.5604, 0.0841, 0.717], ["O", 0.2187, 0.4465, 0.7237], ["O", 0.0431, 0.7696, 0.947], ["O", 0.3632, 0.9199, 0.712], ["La", 0.2103, 0.0971, 0.5336], ["Al", 0.0864, 0.9648, 0.8257], ["Al", 0.7774, 0.482, 0.8184], ["O", 0.8906, 0.8682, 0.463], ["Al", 0.5058, 0.951, 0.7305], ["O", 0.8722, 0.3724, 0.8001], ["O", 0.0062, 0.6711, 0.6471], ["O", 0.9811, 0.0926, 0.8699], ["Al", 0.6857, 0.7558, 0.7212], ["O", 0.4635, 0.3889, 0.8792], ["O", 0.0553, 0.5465, 0.9108], ["O", 0.3439, 0.7274, 0.6436]]}, "structure_after_r2scan": {"lattice_angstrom": [[11.361, 0.0, 0.0], [0.0, 11.361, 0.0], [0.0, 0.0, 32.08]], "sites_fractional": [["Ge", 0.9855, 0.9753, 0.4446], ["Ge", 0.2608, 0.261, 0.4352], ["Ge", 0.9841, 0.4756, 0.4389], ["Ge", 0.2734, 0.7694, 0.4434], ["Ge", 0.4722, 0.995, 0.446], ["Ge", 0.7632, 0.2576, 0.4412], ["Ge", 0.4868, 0.463, 0.4434], ["Ge", 0.7691, 0.7505, 0.4404], ["Ge", 0.1249, 0.3749, 0.3945], ["Ge", 0.3772, 0.1217, 0.3951], ["Ge", 0.1266, 0.871, 0.3995], ["Ge", 0.3837, 0.6225, 0.4027], ["Ge", 0.6234, 0.3637, 0.3959], ["Ge", 0.8789, 0.1198, 0.4005], ["Ge", 0.6221, 0.8768, 0.405], ["Ge", 0.8777, 0.6202, 0.3951], ["Ge", 0.9988, 0.2458, 0.3537], ["Ge", 0.2465, 0.9981, 0.3536], ["Ge", 0.002, 0.7492, 0.3534], ["Ge", 0.2532, 0.505, 0.3547], ["Ge", 0.4987, 0.2464, 0.3514], ["Ge", 0.7476, 0.9977, 0.3564], ["Ge", 0.5032, 0.7514, 0.3564], ["Ge", 0.7469, 0.4967, 0.3533], ["Ge", 0.125, 0.125, 0.3099], ["Ge", 0.375, 0.375, 0.3099], ["Ge", 0.125, 0.625, 0.3099], ["Ge", 0.375, 0.875, 0.3099], ["Ge", 0.625, 0.125, 0.3099], ["Ge", 0.875, 0.375, 0.3099], ["Ge", 0.625, 0.625, 0.3099], ["Ge", 0.875, 0.875, 0.3099], ["Ge", 0.0, 0.0, 0.2656], ["Ge", 0.25, 0.25, 0.2656], ["Ge", 0.0, 0.5, 0.2656], ["Ge", 0.25, 0.75, 0.2656], ["Ge", 0.5, 0.0, 0.2656], ["Ge", 0.75, 0.25, 0.2656], ["Ge", 0.5, 0.5, 0.2656], ["Ge", 0.75, 0.75, 0.2656], ["Ge", 0.125, 0.375, 0.2213], ["Ge", 0.375, 0.125, 0.2213], ["Ge", 0.125, 0.875, 0.2213], ["Ge", 0.375, 0.625, 0.2213], ["Ge", 0.625, 0.375, 0.2213], ["Ge", 0.875, 0.125, 0.2213], ["Ge", 0.625, 0.875, 0.2213], ["Ge", 0.875, 0.625, 0.2213], ["Ge", 0.0, 0.25, 0.1771], ["Ge", 0.25, 0.0, 0.1771], ["Ge", 0.0, 0.75, 0.1771], ["Ge", 0.25, 0.5, 0.1771], ["Ge", 0.5, 0.25, 0.1771], ["Ge", 0.75, 0.0, 0.1771], ["Ge", 0.5, 0.75, 0.1771], ["Ge", 0.75, 0.5, 0.1771], ["Ge", 0.125, 0.125, 0.1328], ["Ge", 0.375, 0.375, 0.1328], ["Ge", 0.125, 0.625, 0.1328], ["Ge", 0.375, 0.875, 0.1328], ["Ge", 0.625, 0.125, 0.1328], ["Ge", 0.875, 0.375, 0.1328], ["Ge", 0.625, 0.625, 0.1328], ["Ge", 0.875, 0.875, 0.1328], ["Ge", 0.9978, 0.0026, 0.087], ["Ge", 0.252, 0.2497, 0.0905], ["Ge", 0.001, 0.4996, 0.0875], ["Ge", 0.2511, 0.7495, 0.0879], ["Ge", 0.4993, 0.0015, 0.0878], ["Ge", 0.7451, 0.2519, 0.0889], ["Ge", 0.5014, 0.507, 0.0874], ["Ge", 0.7528, 0.7431, 0.0887], ["Ge", 0.104, 0.3423, 0.0469], ["Ge", 0.3777, 0.1333, 0.0432], ["Ge", 0.1265, 0.874, 0.0435], ["Ge", 0.3816, 0.6347, 0.0404], ["Ge", 0.6234, 0.3762, 0.0444], ["Ge", 0.861, 0.1267, 0.0432], ["Ge", 0.6261, 0.8696, 0.0468], ["Ge", 0.87, 0.6178, 0.0402], ["Ge", 0.9749, 0.2082, 0.9865], ["Ge", 0.2302, 0.0275, 0.0021], ["Ge", 0.9817, 0.7656, 0.0006], ["Ge", 0.2222, 0.499, 0.0223], ["Ge", 0.5059, 0.2551, 0.9978], ["Ge", 0.7613, 0.9713, 0.0003], ["Ge", 0.4855, 0.7985, 0.9959], ["Ge", 0.7415, 0.492, 0.9951], ["O", 0.4217, 0.1426, 0.8137], ["Al", 0.9563, 0.2769, 0.5961], ["La", 0.4395, 0.5531, 0.9232], ["La", 0.9173, 0.7892, 0.5302], ["O", 0.9697, 0.9613, 0.7842], ["O", 0.7889, 0.8222, 0.7431], ["O", 0.801, 0.5243, 0.8662], ["Al", 0.3252, 0.3068, 0.5977], ["Al", 0.6504, 0.1631, 0.7339], ["O", 0.7729, 0.7191, 0.9197], ["O", 0.7193, 0.9069, 0.5381], ["O", 0.4657, 0.5465, 0.6795], ["O", 0.922, 0.4049, 0.7096], ["O", 0.7015, 0.3874, 0.6553], ["Al", 0.9507, 0.4146, 0.9216], ["La", 0.2791, 0.7609, 0.8476], ["Al", 0.6195, 0.3537, 0.6085], ["O", 0.2409, 0.0085, 0.946], ["O", 0.9306, 0.3032, 0.8842], ["Al", 0.3234, 0.7661, 0.5394], ["La", 0.1001, 0.4891, 0.6583], ["O", 0.0365, 0.5115, 0.4885], ["Al", 0.4012, 0.2554, 0.9058], ["O", 0.1259, 0.2563, 0.6734], ["O", 0.2928, 0.1959, 0.7405], ["O", 0.7184, 0.135, 0.8864], ["La", 0.9306, 0.6948, 0.8688], ["O", 0.3643, 0.8883, 0.4602], ["Al", 0.9644, 0.3725, 0.7609], ["Al", 0.4094, 0.2461, 0.7714], ["O", 0.7673, 0.2061, 0.7014], ["La", 0.8033, 0.587, 0.6251], ["La", 0.3524, 0.9457, 0.6289], ["Al", 0.2228, 0.4816, 0.7748], ["O", 0.5938, 0.8739, 0.8738], ["La", 0.7838, 0.0893, 0.5601], ["Al", 0.8422, 0.325, 0.6702], ["O", 0.0945, 0.1057, 0.9904], ["O", 0.1719, 0.0748, 0.8193], ["O", 0.1525, 0.0072, 0.6572], ["O", 0.6862, 0.9583, 0.9486], ["O", 0.1811, 0.195, 0.4746], ["O", 0.7251, 0.6326, 0.6901], ["O", 0.5471, 0.9485, 0.6028], ["Al", 0.8479, 0.7218, 0.7803], ["O", 0.0584, 0.2439, 0.7587], ["O", 0.8209, 0.4702, 0.9458], ["Al", 0.72, 0.5687, 0.913], ["O", 0.2377, 0.7207, 0.4937], ["O", 0.4783, 0.7644, 0.5458], ["O", 0.3155, 0.2855, 0.5429], ["La", 0.2094, 0.4739, 0.5293], ["O", 0.8591, 0.3825, 0.4526], ["La", 0.0842, 0.2629, 0.8357], ["Al", 0.1746, 0.2814, 0.7233], ["O", 0.5907, 0.6024, 0.8856], ["Al", 0.3066, 0.0885, 0.8452], ["O", 0.9544, 0.906, 0.5838], ["La", 0.603, 0.0292, 0.8267], ["La", 0.168, 1.0, 0.7348], ["O", 0.3004, 0.6219, 0.5619], ["O", 0.553, 0.6748, 0.7477], ["Al", 0.4578, 0.4543, 0.83], ["O", 0.4798, 0.1114, 0.914], ["O", 0.6271, 0.5417, 0.9626], ["O", 0.64, 0.2248, 0.5787], ["Al", 0.1192, 0.7403, 0.7653], ["O", 0.766, 0.5917, 0.7801], ["O", 0.0867, 0.4381, 0.7966], ["O", 0.0187, 0.3383, 0.9628], ["O", 0.5548, 0.273, 0.7538], ["O", 0.3536, 0.3929, 0.7923], ["O", 0.2129, 0.4154, 0.6029], ["La", 0.5981, 0.7029, 0.8202], ["O", 0.2697, 0.9012, 0.5609], ["O", 0.0765, 0.1804, 0.5896], ["O", 0.8759, 0.1925, 0.6347], ["O", 0.9183, 0.0079, 0.7045], ["O", 0.1382, 0.5826, 0.9886], ["O", 0.5621, 0.4548, 0.4908], ["Al", 0.5989, 0.8428, 0.5636], ["O", 0.9935, 0.6914, 0.7902], ["O", 0.6576, 0.755, 0.6082], ["O", 0.901, 0.1262, 0.9445], ["O", 0.6008, 0.4647, 0.8101], ["Al", 0.1553, 0.151, 0.6362], ["O", 0.7315, 0.0658, 0.769], ["O", 0.5337, 0.7492, 0.9472], ["O", 0.7104, 0.2132, 0.4896], ["La", 0.7891, 0.4702, 0.5212], ["O", 0.424, 0.9296, 0.9753], ["La", 0.9961, 0.8577, 0.6502], ["O", 0.4771, 0.0794, 0.4911], ["O", 0.2731, 0.2034, 0.8811], ["Al", 0.3831, 0.9862, 0.925], ["O", 0.4178, 0.319, 0.957], ["Al", 0.8487, 0.9727, 0.7524], ["Al", 0.6525, 0.8165, 0.9193], ["Al", 0.1275, 0.6272, 0.9374], ["Al", 0.6332, 0.1001, 0.9299], ["O", 0.1252, 0.7966, 0.7152], ["Al", 0.8695, 0.1633, 0.8915], ["La", 0.0405, 0.9679, 0.9288], ["O", 0.8841, 0.6107, 0.559], ["O", 0.3598, 0.3706, 0.4598], ["La", 0.4674, 0.6002, 0.6058], ["O", 0.8817, 0.2905, 0.5503], ["O", 0.9351, 0.4024, 0.6282], ["O", 0.0745, 0.8562, 0.8683], ["O", 0.3452, 0.9554, 0.8724], ["O", 0.2578, 0.6658, 0.913], ["O", 0.629, 0.1821, 0.9756], ["O", 0.3003, 0.1616, 0.6164], ["Al", 0.6428, 0.8856, 0.6399], ["O", 0.6598, 0.4826, 0.5803], ["O", 0.2351, 0.636, 0.7744], ["La", 0.6128, 0.4791, 0.7215], ["O", 0.5839, 0.8479, 0.69], ["La", 0.5147, 0.2598, 0.5203], ["O", 0.4637, 0.3713, 0.6067], ["O", 0.0241, 0.9942, 0.497], ["O", 0.1763, 0.8602, 0.7951], ["O", 0.7661, 0.9748, 0.6421], ["O", 0.4023, 0.598, 0.8409], ["O", 0.5277, 0.8986, 0.7799], ["La", 0.3635, 0.6997, 0.7091], ["Al", 0.8266, 0.0883, 0.6711], ["O", 0.8907, 0.8902, 0.9848], ["O", 0.7624, 0.6714, 0.4865], ["O", 0.7943, 0.7832, 0.8273], ["O", 0.5525, 0.0737, 0.7087], ["O", 0.2051, 0.4348, 0.7231], ["O", 0.0335, 0.7517, 0.9472], ["O", 0.3554, 0.9166, 0.7123], ["La", 0.1867, 0.0843, 0.5335], ["Al", 0.0611, 0.9625, 0.827], ["Al", 0.7585, 0.4697, 0.8159], ["O", 0.882, 0.8572, 0.4548], ["Al", 0.5012, 0.944, 0.7276], ["O", 0.8511, 0.3606, 0.7967], ["O", 0.9934, 0.6575, 0.6458], ["O", 0.9741, 0.0711, 0.8654], ["Al", 0.667, 0.7448, 0.7188], ["O", 0.4486, 0.3773, 0.8776], ["O", 0.0415, 0.5326, 0.9067], ["O", 0.3565, 0.7459, 0.6413]]}, "definitions": "The barrier for holes is the channel's valence edge less the insulator's, and that for electrons is the insulator's conduction edge less the channel's. By our own rule, the glass's valence edge passes over one filled level for every 20 anions, which in oxides usually puts it 0.2 to 0.7 eV under the highest, and with nitrogen can put it further. Its conduction edge passes over up to as many empty levels that are spread over fewer than ten atoms.", "run_times": ["r²SCAN and HSE06 on the channel's crystal in our DFT code (8 atoms): 44 s on 16 vCPUs (Intel Xeon).", "melt, quench and vibrations of the glass with PET-MAD, 6 runs (105 atoms): 1,071 to 1,302 s each on 4 vCPUs (Intel Xeon).", "r²SCAN relaxation of the glass in our DFT code, 6 runs (105 atoms): 210 to 512 s each on 16 vCPUs (AMD EPYC, Intel Xeon).", "levels of the glass in our DFT code, once with HSE06 and twice with dielectric-dependent PBE0, 6 runs (105 atoms): 208 to 375 s each on 16 vCPUs (AMD EPYC).", "melt and quench of the insulator on the channel with PET-MAD, 10 runs (234 atoms): 540 to 1,169 s each on 16 vCPUs (AMD EPYC, Intel Xeon).", "r²SCAN relaxation of the stack in our DFT code, 10 runs (234 atoms): 263 to 617 s each on 16 vCPUs (AMD EPYC, Intel Xeon)."]}